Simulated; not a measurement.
{"material": "amorphous Ga₂Mg₂O₅ on 4H-SiC", "family": "amorphous insulators on GaN and silicon carbide", "design": {"channel": "4H-SiC", "host": "Ga", "guest": "Mg", "share": 0.5, "nitrogen": 0}, "what": "one cell of amorphous Ga₂Mg₂O₅", "formula": "Ga28Mg28O70", "method": "Quenched from the melt with the learned potential PET-MAD, which also gave the vibrations, and relaxed with its cell in r²SCAN (our DFT code). The gap with vibrations is from one snapshot, so its difference from the gap at rest is noisy. A gap is at Γ. It passes over one filled level for every 20 anions, and up to as many empty ones that are spread over fewer than ten atoms. The optical permittivity is from r²SCAN in VASP.", "check_against_measurements": {"summary": "Barriers for holes were compared with 18 photoemission values from three groups, mostly of simple oxides on GaN. A change of insulator within one group's values was 0.63 eV off, against 1.03 eV for predicting no change, but among the metal oxides alone it was hardly better than predicting no change. Barriers for electrons failed the same check (1.6 eV off, no better than no change), and oxynitrides, the interface's own dipole and the other properties are unchecked.", "properties": {"barrier for holes": {"bar": "missed, with an error in a change of 0.63 eV, where 0.5 was allowed and predicting no change gives 1.03", "least_change_taken_as_resolved": "0.65 eV"}}, "failed": {"barrier for electrons": "an error in a change of 1.63 eV, against a bar of 0.50 and 1.60 for predicting no change"}}, "known_limit": "Against 12 measured cases on GaN and SiC, ten of this method's conduction edges were within about 0.8 eV, as often high as low. MgO's was about 3 eV too low, and that of an oxide of Al and Ti 1.5 eV too high. So a change in the barrier for electrons between insulators was no better than predicting none.", "caveats": ["By our own rule, a cell is partly crystallised if its cations' strongest Bragg peak is over half a perfect crystal's. Glassy ones have 0.15 to 0.4 of it, and some lie between.", "The hybrid's gaps of these glasses can miss those of real films by about 2 eV either way. Silica's is 9.9 eV against a measured 8.9 (Afanas'ev and Stesmans, 2000), and MgO's barriers on GaN are 2.3 eV for holes and 0.1 for electrons, against a measured 1.2 and 2.8 (Supardan and colleagues, 2019)."], "quench_ps": 13.8, "partly_crystallised": false, "density_g_cm3": 4.121, "optical_permittivity_zz": 3.157, "gap_ev": {"r2scan": 2.911, "hse06": 3.999, "dielectric_dependent_pbe0": 5.38, "dielectric_dependent_pbe0_with_vibrations": 5.125}, "cations": {"Ga": {"anions_around": 4.429, "median_bond_angstrom": 1.875}, "Mg": {"anions_around": 4.75, "median_bond_angstrom": 2.045}}, "largest_force_left_ev_angstrom": 0.037, "structure_from_learned_potential": {"lattice_angstrom": [[11.497, 0.0, 0.0], [0.0, 11.497, 0.0], [0.0, 0.0, 11.497]], "sites_fractional": [["Mg", 0.6927, 0.3108, 0.2409], ["O", 0.5352, 0.0024, 0.3343], ["O", 0.5059, 0.4452, 0.9256], ["O", 0.7023, 0.0515, 0.5455], ["O", 0.9583, 0.2901, 0.3911], ["O", 0.303, 0.0156, 0.4317], ["O", 0.7403, 0.1743, 0.3239], ["Mg", 0.4968, 0.5003, 0.7612], ["O", 0.4915, 0.5552, 0.1584], ["Mg", 0.3957, 0.0457, 0.8571], ["O", 0.9774, 0.2914, 0.9219], ["O", 0.1044, 0.3242, 0.715], ["O", 0.2829, 0.9012, 0.9539], ["O", 0.6676, 0.5484, 0.7578], ["Ga", 0.4644, 0.2565, 0.7004], ["O", 0.2246, 0.1848, 0.2987], ["Mg", 0.4198, 0.8939, 0.4188], ["Ga", 0.6846, 0.0898, 0.8939], ["Mg", 0.99, 0.3496, 0.5639], ["Mg", 0.9978, 0.7218, 0.1402], ["O", 0.5222, 0.1174, 0.7495], ["Mg", 0.3256, 0.0573, 0.593], ["Mg", 0.7052, 0.7146, 0.7967], ["Ga", 0.1992, 0.7621, 0.4011], ["Mg", 0.4708, 0.3595, 0.4807], ["Mg", 0.9242, 0.8986, 0.9209], ["Ga", 0.9887, 0.8097, 0.666], ["Mg", 0.882, 0.5474, 0.6733], ["O", 0.3406, 0.3331, 0.1193], ["Ga", 0.5078, 0.5831, 0.0014], ["Ga", 0.8133, 0.5117, 0.1621], ["Ga", 0.8689, 0.5856, 0.9427], ["Mg", 0.3985, 0.1395, 0.3435], ["O", 0.8121, 0.0333, 0.9808], ["Mg", 0.4492, 0.7029, 0.2386], ["Mg", 0.0608, 0.1825, 0.8108], ["Ga", 0.2626, 0.1716, 0.1378], ["O", 0.0809, 0.8568, 0.3489], ["O", 0.827, 0.3796, 0.6378], ["O", 0.0932, 0.4014, 0.224], ["Mg", 0.8564, 0.206, 0.0168], ["O", 0.8317, 0.3438, 0.1217], ["Ga", 0.6909, 0.4589, 0.6244], ["O", 0.4085, 0.1046, 0.1684], ["Mg", 0.2462, 0.3484, 0.6275], ["O", 0.5814, 0.7171, 0.945], ["Ga", 0.4874, 0.1892, 0.0533], ["O", 0.3399, 0.754, 0.4905], ["O", 0.9588, 0.5497, 0.0753], ["O", 0.4407, 0.6487, 0.6858], ["Mg", 0.7146, 0.7326, 0.0534], ["Ga", 0.8241, 0.9718, 0.1357], ["O", 0.7154, 0.4723, 0.2796], ["Ga", 0.2612, 0.8502, 0.1229], ["Ga", 0.8995, 0.1611, 0.3209], ["O", 0.9228, 0.1682, 0.7065], ["O", 0.83, 0.7428, 0.9258], ["O", 0.8568, 0.7612, 0.4228], ["O", 0.0005, 0.0606, 0.3904], ["Mg", 0.8562, 0.3118, 0.7912], ["O", 0.056, 0.0393, 0.9196], ["O", 0.7258, 0.5445, 0.0224], ["Ga", 0.4751, 0.8024, 0.6798], ["Ga", 0.6009, 0.9915, 0.6623], ["O", 0.5768, 0.3086, 0.1116], ["O", 0.1987, 0.4663, 0.9962], ["O", 0.164, 0.3538, 0.4696], ["Mg", 0.0074, 0.364, 0.0799], ["Ga", 0.9432, 0.91, 0.418], ["Ga", 0.0571, 0.0494, 0.0826], ["Mg", 0.6628, 0.3857, 0.9808], ["O", 0.8253, 0.6895, 0.1904], ["O", 0.1617, 0.7228, 0.0755], ["O", 0.7303, 0.006, 0.7639], ["O", 0.4634, 0.9395, 0.5875], ["Mg", 0.0726, 0.4339, 0.8438], ["O", 0.7282, 0.2481, 0.8978], ["O", 0.5646, 0.0573, 0.9969], ["Ga", 0.3991, 0.6135, 0.5352], ["O", 0.916, 0.1115, 0.1618], ["Mg", 0.3458, 0.3625, 0.9323], ["O", 0.1408, 0.5925, 0.8125], ["O", 0.0479, 0.8486, 0.8064], ["Mg", 0.1446, 0.6039, 0.6467], ["O", 0.4946, 0.2955, 0.3299], ["O", 0.0116, 0.5232, 0.5711], ["O", 0.9093, 0.4894, 0.8288], ["Mg", 0.5327, 0.9659, 0.1539], ["O", 0.3084, 0.7998, 0.2786], ["Ga", 0.1694, 0.9455, 0.8465], ["O", 0.1879, 0.9926, 0.1611], ["O", 0.2496, 0.0434, 0.7481], ["Ga", 0.2053, 0.4963, 0.4091], ["O", 0.1226, 0.6225, 0.3615], ["O", 0.8008, 0.9473, 0.3213], ["Ga", 0.2271, 0.4465, 0.1548], ["Mg", 0.1621, 0.0162, 0.3368], ["O", 0.3709, 0.1929, 0.9438], ["O", 0.3658, 0.6532, 0.9437], ["O", 0.6369, 0.8136, 0.6629], ["O", 0.4903, 0.5247, 0.4452], ["O", 0.3126, 0.4912, 0.2845], ["O", 0.4345, 0.831, 0.1061], ["O", 0.0933, 0.7465, 0.5642], ["Ga", 0.7452, 0.7887, 0.2919], ["Ga", 0.2061, 0.6288, 0.9505], ["O", 0.3653, 0.3703, 0.759], ["Ga", 0.4579, 0.4026, 0.2154], ["Ga", 0.8374, 0.056, 0.6459], ["O", 0.3749, 0.2293, 0.565], ["Ga", 0.6779, 0.0431, 0.3866], ["O", 0.9185, 0.932, 0.5825], ["O", 0.4634, 0.8883, 0.8143], ["O", 0.6901, 0.8794, 0.1444], ["Mg", 0.9836, 0.6457, 0.4589], ["O", 0.8606, 0.7158, 0.6865], ["O", 0.5993, 0.7355, 0.3359], ["Mg", 0.7511, 0.7408, 0.5582], ["O", 0.9622, 0.8927, 0.0948], ["Mg", 0.6392, 0.5732, 0.3849], ["Ga", 0.4318, 0.8037, 0.9449], ["O", 0.7332, 0.5757, 0.5241], ["O", 0.1196, 0.2041, 0.0819], ["Ga", 0.1087, 0.286, 0.3366], ["O", 0.2704, 0.5207, 0.5601], ["O", 0.5573, 0.3718, 0.6294]]}, "structure_after_r2scan": {"lattice_angstrom": [[11.415, -0.001, 0.254], [-0.001, 11.37, -0.003], [0.254, -0.003, 11.657]], "sites_fractional": [["Mg", 0.6864, 0.3075, 0.2392], ["O", 0.5342, 0.0046, 0.3373], ["O", 0.506, 0.4436, 0.9209], ["O", 0.7, 0.0548, 0.5481], ["O", 0.9562, 0.2949, 0.3898], ["O", 0.2983, 0.0164, 0.4349], ["O", 0.7369, 0.1776, 0.3285], ["Mg", 0.4948, 0.5024, 0.7598], ["O", 0.4916, 0.5582, 0.1507], ["Mg", 0.3905, 0.0471, 0.8594], ["O", 0.9878, 0.29, 0.9214], ["O", 0.1002, 0.3233, 0.7091], ["O", 0.2826, 0.9016, 0.9505], ["O", 0.6695, 0.5498, 0.753], ["Ga", 0.4599, 0.2584, 0.6965], ["O", 0.2255, 0.1856, 0.296], ["Mg", 0.42, 0.8953, 0.4222], ["Ga", 0.6925, 0.0877, 0.8977], ["Mg", 0.9928, 0.3518, 0.5606], ["Mg", 0.9961, 0.7179, 0.1381], ["O", 0.5138, 0.1208, 0.7489], ["Mg", 0.3215, 0.0583, 0.5933], ["Mg", 0.7073, 0.7184, 0.7974], ["Ga", 0.1973, 0.764, 0.4052], ["Mg", 0.4761, 0.3568, 0.477], ["Mg", 0.9276, 0.8987, 0.9241], ["Ga", 0.9878, 0.8151, 0.6635], ["Mg", 0.8793, 0.5456, 0.6801], ["O", 0.3441, 0.3373, 0.1222], ["Ga", 0.5069, 0.5841, 0.996], ["Ga", 0.8113, 0.5075, 0.1587], ["Ga", 0.8731, 0.5861, 0.9418], ["Mg", 0.3958, 0.1402, 0.3415], ["O", 0.8152, 0.0314, 0.9824], ["Mg", 0.4453, 0.6979, 0.2435], ["Mg", 0.0692, 0.1754, 0.8055], ["Ga", 0.2655, 0.1707, 0.1345], ["O", 0.081, 0.8593, 0.3527], ["O", 0.8291, 0.3743, 0.6408], ["O", 0.0953, 0.4078, 0.2251], ["Mg", 0.8625, 0.2072, 0.0171], ["O", 0.8405, 0.3412, 0.1279], ["Ga", 0.6939, 0.455, 0.6222], ["O", 0.4119, 0.103, 0.1715], ["Mg", 0.2455, 0.3489, 0.6242], ["O", 0.5854, 0.7194, 0.9426], ["Ga", 0.4898, 0.1875, 0.0543], ["O", 0.3397, 0.7526, 0.4869], ["O", 0.9617, 0.5506, 0.0693], ["O", 0.4373, 0.6481, 0.6824], ["Mg", 0.7132, 0.7309, 0.0542], ["Ga", 0.8232, 0.9704, 0.1367], ["O", 0.7037, 0.4713, 0.2732], ["Ga", 0.2615, 0.8474, 0.1267], ["Ga", 0.8969, 0.1676, 0.3178], ["O", 0.9256, 0.158, 0.7137], ["O", 0.8324, 0.7439, 0.9249], ["O", 0.8551, 0.7594, 0.4206], ["O", 0.9941, 0.0641, 0.3855], ["Mg", 0.8662, 0.3077, 0.7911], ["O", 0.0578, 0.0376, 0.9261], ["O", 0.7278, 0.5418, 0.0213], ["Ga", 0.4746, 0.8023, 0.6794], ["Ga", 0.5958, 0.9935, 0.6671], ["O", 0.5807, 0.3077, 0.1063], ["O", 0.2033, 0.4661, 0.0004], ["O", 0.1636, 0.3523, 0.4669], ["Mg", 0.0187, 0.3631, 0.0803], ["Ga", 0.9382, 0.9114, 0.4149], ["Ga", 0.0583, 0.0483, 0.0862], ["Mg", 0.6614, 0.3871, 0.9726], ["O", 0.8215, 0.686, 0.1895], ["O", 0.1645, 0.7197, 0.0778], ["O", 0.7249, 0.0063, 0.7641], ["O", 0.4604, 0.9398, 0.589], ["Mg", 0.0741, 0.4303, 0.8416], ["O", 0.7356, 0.2471, 0.9003], ["O", 0.5655, 0.0549, 0.9948], ["Ga", 0.3983, 0.6135, 0.5347], ["O", 0.9119, 0.1099, 0.1624], ["Mg", 0.3453, 0.3603, 0.9362], ["O", 0.1421, 0.5919, 0.8157], ["O", 0.0476, 0.8519, 0.8005], ["Mg", 0.1422, 0.6058, 0.6502], ["O", 0.4967, 0.2961, 0.3251], ["O", 0.0117, 0.5255, 0.5753], ["O", 0.9101, 0.486, 0.829], ["Mg", 0.5308, 0.9642, 0.1559], ["O", 0.3064, 0.8004, 0.279], ["Ga", 0.1697, 0.9436, 0.8482], ["O", 0.189, 0.9927, 0.1609], ["O", 0.2434, 0.0528, 0.7515], ["Ga", 0.2081, 0.4979, 0.4122], ["O", 0.1237, 0.6222, 0.3658], ["O", 0.7962, 0.9453, 0.3222], ["Ga", 0.2321, 0.4544, 0.1578], ["Mg", 0.1617, 0.0183, 0.3373], ["O", 0.362, 0.1873, 0.9599], ["O", 0.3688, 0.6539, 0.9363], ["O", 0.6371, 0.8145, 0.6616], ["O", 0.4893, 0.5227, 0.443], ["O", 0.3168, 0.4983, 0.2848], ["O", 0.4325, 0.8307, 0.1025], ["O", 0.0969, 0.7484, 0.5642], ["Ga", 0.7421, 0.7876, 0.2925], ["Ga", 0.2083, 0.6268, 0.95], ["O", 0.359, 0.3685, 0.7629], ["Ga", 0.4608, 0.4054, 0.2136], ["Ga", 0.8344, 0.0565, 0.6456], ["O", 0.375, 0.2313, 0.5635], ["Ga", 0.675, 0.0439, 0.3916], ["O", 0.9162, 0.9324, 0.5785], ["O", 0.4667, 0.8913, 0.8121], ["O", 0.6882, 0.8786, 0.1463], ["Mg", 0.9819, 0.6451, 0.4626], ["O", 0.8603, 0.7162, 0.6845], ["O", 0.5938, 0.7349, 0.3375], ["Mg", 0.752, 0.7373, 0.5595], ["O", 0.962, 0.8886, 0.0961], ["Mg", 0.6406, 0.5734, 0.3865], ["Ga", 0.4342, 0.807, 0.9434], ["O", 0.7352, 0.5714, 0.5196], ["O", 0.1182, 0.205, 0.0906], ["Ga", 0.109, 0.2896, 0.3336], ["O", 0.2683, 0.5194, 0.5612], ["O", 0.556, 0.3733, 0.6251]]}, "run_times": ["r²SCAN and HSE06 on the channel's crystal in our DFT code (8 atoms): 8 s on 16 vCPUs (Intel Xeon).", "melt, quench and vibrations of the glass with PET-MAD, 6 runs (126 atoms): 2,463 to 2,593 s each on 4 vCPUs (AMD EPYC).", "r²SCAN relaxation of the glass in our DFT code, 6 runs (126 atoms): 100 to 519 s each on 16 vCPUs (AMD EPYC).", "levels of the glass in our DFT code, once with HSE06 and twice with dielectric-dependent PBE0, 6 runs (126 atoms): 366 to 614 s each on 16 vCPUs (AMD EPYC, Intel Xeon).", "melt and quench of the insulator on the channel with PET-MAD, 10 runs (297 atoms): 862 to 1,915 s each on 16 vCPUs (AMD EPYC, Intel Xeon).", "r²SCAN relaxation of the stack in our DFT code, 10 runs (393 atoms): 190 to 373 s each on 16 vCPUs (AMD EPYC, Intel Xeon)."]}